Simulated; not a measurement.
{"formula": "Sr2InNbO6", "space_group": "P2_1/c", "property": "point defect", "of": {"defect": "W on Nb's site"}, "method": {"name": "HSE06 supercell at one k-point, with the atoms held where r²SCAN left them after a search in PBEsol, and corrected for its size", "program": "VASP 6.6.1, with our DFT code for the band gap and the permittivities, and pydefect 0.10.1 for the correction", "known_error": "Twenty donors' levels were 0.13 eV from measured ones on average, but the eight deeper than 0.1 eV were 0.3 off and the worst 1.2."}, "notes": ["Charges from +1 to −1 were calculated, in a supercell of 80 atoms whose images lie 11.5 Å apart. There, at one mean-value k-point, away from Γ, VASP relaxed ten defect structures with PBEsol, and then, with r²SCAN, the best at each charge that the defect held. A relaxation stops, often at its first step in the second functional, once it is predicted to gain under 4 meV more in the first or 8 meV in the second, and that gain is counted. One that runs out of steps may have up to 50 meV left. The size correction (after Kumagai and Oba) uses a static permittivity of 23 to 26 by axis.", "Where W has a partly filled d or f shell, its levels are less sure, since its structures and spins come from semilocal functionals, and a hybrid too can misplace such a shell.", "Each charge's spin was chosen at a k-point that splits degenerate levels, and in PBEsol unless another came close there, so a higher one may be the true one. Only the nearest neighbours are listed, so longer bonds may be left out.", "Spin–orbit coupling is left out, though it is strong in the 5d shell of W, so any level or spin that involves that shell is less sure.", "The remaining notes are on the crystal's structure and ground state.", "In a wide-gap oxide of Ti, V, Nb, Ta, Mo or W, the gap in r²SCAN is typically 0 to 15% below the measured edge of absorption, by our tests."], "caution": "Some of these results are doubtful; see the notes after them.", "values": {"host_band_gap_eV": 5.28, "stable_charges": [1, 0, -1], "transition_levels": [{"charges": "+1/0", "above_valence_band_eV": 3.88, "below_conduction_band_eV": 1.39}, {"charges": "0/-1", "above_valence_band_eV": 4.56, "below_conduction_band_eV": 0.71}]}, "structure": {"cell": {"a": 5.734, "b": 5.769, "c": 9.947, "beta": 125.29}, "sites": [["Sr", "4e", 0.2435, 0.0303, 0.7496], ["In", "2a", 0, 0, 0], ["Nb", "2d", 0.5, 0, 0.5], ["O", "4e", 0.1909, 0.206, 0.4646], ["O", "4e", 0.2579, 0.7257, 0.4623], ["O", "4e", 0.33, 0.0162, 0.2605]], "relaxed_in": "r²SCAN", "starting_structure": "a measured one from the Crystallography Open Database"}, "ground_state": {"method": "r²SCAN", "program": "our DFT code", "energy_above_hull_meV_per_atom": 0, "magnetic_order": "none"}, "notes_on_the_results": {"notes": ["VASP then ran HSE06 on three of the defect's structures and on the perfect cell, with the atoms held. Those are the states that were stable in r²SCAN or might become so, with any other spin that lay lowest in PBEsol but that neither of the two could hold, and the hybrid hasn't tested any other charge. The valence-band top is the perfect cell's highest level, moved by r²SCAN's step from its k-point to the true top, and the gap of 5.3 eV is HSE06's by our DFT code.", "As the Fermi level rises through the gap, the defect's charge goes from +1 to 0, then −1. (+1/0) lies 3.88 eV above the valence-band top and 1.39 eV below the conduction-band bottom. (0/−1) lies 4.56 eV above the valence-band top and 0.71 eV below the conduction-band bottom.", "Counting from the valence-band top, the study from r²SCAN's energies, in the same gap, has (+1/0) at 4.09 eV; (0/−1) at 4.70 eV.", "At a charge of +1, it has 6 O at 1.92 Å, where Nb had 6 O at 1.99 Å. At a charge of 0, with one unpaired electron and 82% of the atoms' spin on one W, it has 6 O at 1.93 to 2.01 Å, where Nb had 6 O at 1.99 Å. At a charge of −1, with two unpaired electrons and 88% of the atoms' spin on one W, it has 6 O at 2.02 to 2.08 Å, where Nb had 6 O at 1.99 Å.", "In the study in r²SCAN, the last electron at a charge of −1 is bound hardly more deeply, if at all, than one that traps itself in the perfect crystal, which gains 0.60 eV with its self-interaction avoided. So it may belong or pass to the host, and that charge may not be stable. In such a compound of Nb, HSE06's gap may be too wide as well as too narrow, and the levels' depths err with it.", "The remaining notes are on the crystal's structure and ground state.", "Learned potentials relaxed some other structures of this formula and put them higher, and DFT didn't calculate them, so one may still be lower."]}, "run_times": {"this_property": ["Our DFT code, r²SCAN single point (20 atoms, 36 k-points): 15 s on 4 vCPUs (AMD EPYC).", "Our DFT code, HSE06 single point with band energies (20 atoms, 24 k-points, bands at 5 k-points): 77 s on 16 vCPUs (AMD EPYC).", "Our DFT code, r²SCAN single point with band energies (20 atoms, 64 k-points, bands at 4 k-points): 15 s on 4 vCPUs (AMD EPYC).", "Our DFT code, r²SCAN DFPT Γ-point phonons, permittivity and Born charges with their ground state (20 atoms, 36 k-points, further k-points of its own for the field's response): 1.8 min on 16 vCPUs (Intel Xeon).", "pydefect, finite-size charge corrections, 12 runs: 2 to 3 s each on 4 vCPUs (AMD EPYC), summing to 33 s.", "Its runs, timed or not, include those on the perfect crystal, and the semilocal search for the defect's structures."]}}